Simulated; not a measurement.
{"formula": "Ta2Nb2Tc", "space_group": "I4/mmm", "property": "relaxed structure and formation energy", "method": {"name": "r²SCAN", "program": "dft", "known_error": "On alloys and other crystals with few anions or none in our tests, it missed measured formation enthalpies by 0.05 eV per atom and volumes by 1.5% on average. Its competing phases and elements may have used any of our builds. Put on one zero, their energies agreed within 0.13 meV per atom in nine of ten, but about one magnetic run in fifty ended in another state."}, "notes": ["A learned potential took the relaxation's first steps, and DFT finished it. No distortion of lower symmetry was looked for, except any that an order of spins or orbitals brings, so the crystal may be unstable against one.", "The values with spin–orbit coupling rest on a further run, with no atom moved. All the others leave it out.", "The hull is built from a list of measured and predicted phases of these elements, in the same method. Most of those were relaxed by a learned potential and then loosely by DFT, which in a few left the potential's cell as it was.", "In our tests the cohesive energies of 22 transition metals missed by 0.4 eV per atom on average, and a compound carries its elements' errors in proportion.", "The density takes Tc's mass number as 98.", "The states at the Fermi level are averaged over about 0.1 eV.", "The formation energy is relative to bcc Ta, bcc Nb and hcp Tc.", "Our list of phases has no other structure of this formula, so none was compared.", "Technetium has no stable isotope, so this crystal is radioactive."], "structure": {"cell": {"a": 3.221, "c": 16.485}, "sites": [["Ta", "4e", 0, 0, 0.4053], ["Nb", "4e", 0, 0, 0.2004], ["Tc", "2a", 0, 0, 0]], "relaxed_in": "r²SCAN", "before_relaxation": {"source": "a calculated one from the Alexandria database", "space_group": "I4/mmm", "cell": {"a": 3.236, "c": 16.543}, "sites": [["Ta", "4e", 0, 0, 0.405], ["Nb", "4e", 0, 0, 0.2003], ["Tc", "2a", 0, 0, 0]]}}, "values": {"formation_energy_eV_per_atom": -0.251, "energy_above_hull_meV_per_atom": 16, "cohesive_energy_eV_per_atom": 7.26, "band_gap_eV": 0.0, "states_at_fermi_level_per_eV_per_atom": 0.72, "unenhanced_sommerfeld_coefficient_mJ_per_K2_per_mol_of_atoms": 1.69, "density_g_per_cm3": 12.53, "volume_Å3_per_atom": 17.11, "magnetic_order": "none", "formation_energy_with_spin_orbit_eV_per_atom": -0.255, "band_gap_with_spin_orbit_eV": 0.0, "states_at_fermi_level_with_spin_orbit_per_eV_per_atom": 0.73, "dimensions_of_bonding": 3, "is_polar": false, "nearest_neighbours_Å": {"Ta–Tc": 2.76, "Nb–Nb": 2.8}, "neighbours": {"Ta": "4 Tc at 2.76 Å, 5 Nb (4 at 2.87 and 1 at 3.38 Å) and 5 Ta (1 at 3.12 and 4 at 3.22 Å)", "Nb": "8 Nb (4 at 2.80 and 4 at 3.22 Å), 5 Ta (4 at 2.87 and 1 at 3.38 Å) and 1 Tc at 3.30 Å", "Tc": "8 Ta at 2.76 Å, 4 Tc at 3.22 Å and 2 Nb at 3.30 Å"}, "lowest_mixture_of_other_formulas": [{"formula": "Ta2Tc", "space_group": "I4/mmm", "share_of_atoms": 0.6, "formation_energy_eV_per_atom": -0.446, "structure_is_from": "Alexandria"}, {"formula": "Nb", "share_of_atoms": 0.4}], "energy_above_that_mixture_meV_per_atom": 16}, "notes_on_the_results": {"notes": ["The relaxed crystal is itself among the listed phases, one from Alexandria.", "No lower state came from starting with parallel or opposed spins."]}, "run_times": {"relaxation_and_ground_state": ["The learned potential PET-MAD, first guess at the structure, which DFT may not use (5 atoms): 14 s on 4 vCPUs (AMD EPYC).", "r²SCAN single point, 12 runs: from 4 s (5 atoms, 576 k-points, light settings) to 35 s (10 atoms, 288 k-points, spin-polarised, light settings) on 4 vCPUs, summing to 3.0 min.", "r²SCAN relaxation (5 atoms, 512 k-points, 6 steps): 6 s on 4 vCPUs (AMD EPYC 9R45).", "r²SCAN single point with band energies (5 atoms, 576 k-points, bands at 255 k-points): 12 s on 4 vCPUs (Intel Xeon 6975P-C).", "r²SCAN single point with density of states (5 atoms, 243 k-points, 1,944-point k-mesh for the density of states): 20 s on 4 vCPUs (AMD EPYC 7R43).", "r²SCAN+SOC single point with density of states (5 atoms, 243 k-points, 1,944-point k-mesh for the density of states): 15 s on 4 vCPUs (AMD EPYC 9R45).", "Together these used 17 vCPU-minutes."]}}